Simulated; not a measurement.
{"formula": "InAlN2", "space_group": "I-42d", "property": "Seebeck coefficient against doping and temperature", "of": {"carriers": "holes"}, "method": {"name": "Boltzmann equation at a constant relaxation time, on HSE06's bands with spin–orbit coupling, as our own script fitted them to its levels and r²SCAN's", "program": "The DFT code and BoltzTraP2 26.3.1"}, "notes": ["BoltzTraP2 interpolated the bands from 209 k-points that symmetry leaves distinct, and misses further points near the edges by about 2 meV.", "Each mass is that of one parabolic band with as many holes and the same conductivity or Seebeck coefficient.", "The values without an axis are for grains of all orientations side by side.", "While one sign of carrier conducts, the coefficient depends on how the relaxation time changes with energy, and not on its length. The second set of values has scattering in proportion to the density of states, which in doped crystals missed measurements by more, nearly always falling short, and sometimes had the wrong sign.", "Doping only moves the Fermi level in the static crystal's bands, which is crude at 10²¹ per cm³. Phonon drag and polarons are left out, and whether the crystal can be so doped or so heated isn't calculated.", "The remaining notes are on the crystal's structure and ground state.", "The gap in r²SCAN is typically 20 to 30% too narrow, by our tests."], "caution": "Some of these results are doubtful; see the notes after them.", "values": {"net_doping_per_cm3": [1e+18, 1e+19, 1e+20, 1e+21], "seebeck_coefficient_microvolt_per_K": {"300 K": [589, 396, 232, 117], "600 K": [758, 561, 368, 197], "900 K": [831, 632, 435, 247]}, "seebeck_coefficient_with_scattering_by_density_of_states_microvolt_per_K": {"300 K": [438, 246, 93, 40], "600 K": [603, 406, 219, 87], "900 K": [701, 503, 309, 144]}, "seebeck_coefficient_by_axis_microvolt_per_K": {"a": {"300 K": [614, 419, 244, 117], "600 K": [766, 568, 374, 201], "900 K": [836, 638, 441, 252]}, "c": {"300 K": [558, 366, 215, 115], "600 K": [745, 547, 356, 190], "900 K": [821, 623, 426, 239]}}, "conductivity_over_relaxation_time_1e18_per_ohm_m_s": {"300 K": [0.024, 0.24, 2.2, 19], "600 K": [0.019, 0.19, 1.8, 17], "900 K": [0.015, 0.15, 1.5, 14]}, "conductivity_over_relaxation_time_by_axis_1e18_per_ohm_m_s": {"a": {"300 K": [0.02, 0.2, 2.0, 18], "600 K": [0.018, 0.18, 1.7, 16], "900 K": [0.015, 0.15, 1.5, 14]}, "c": {"300 K": [0.032, 0.31, 2.6, 21], "600 K": [0.021, 0.21, 2.0, 18], "900 K": [0.016, 0.16, 1.6, 15]}}, "fermi_level_below_the_valence_band_top_eV": {"300 K": [-0.1, -0.03, 0.03, 0.13], "600 K": [-0.29, -0.17, -0.04, 0.1], "900 K": [-0.51, -0.33, -0.15, 0.04]}, "conductivity_mass_in_electron_masses": {"300 K": [1.2, 1.2, 1.3, 1.5], "600 K": [1.5, 1.5, 1.5, 1.7], "900 K": [1.8, 1.8, 1.8, 1.9]}, "seebeck_mass_in_electron_masses": {"300 K": [2.1, 2.2, 2.7, 4.3], "600 K": [3.9, 3.9, 4.0, 4.7], "900 K": [4.5, 4.5, 4.6, 4.8]}, "highest_power_factor_over_relaxation_time_1e10_W_per_m_K2_s": {"300 K": 26, "600 K": 65, "900 K": 88}, "doping_at_that_power_factor_per_cm3": {"300 K": 1e+21, "600 K": 1e+21, "900 K": 1e+21}, "seebeck_coefficient_at_that_power_factor_microvolt_per_K": {"300 K": 117, "600 K": 197, "900 K": 247}, "gap_of_these_bands_eV": 2.54}, "structure": {"cell": {"a": 4.707, "c": 9.184}, "sites": [["In", "4a", 0, 0, 0], ["Al", "4b", 0, 0, 0.5], ["N", "8d", 0.2985, 0.25, 0.125]], "relaxed_in": "r²SCAN", "starting_structure": "a calculated one from the Alexandria database"}, "ground_state": {"method": "r²SCAN", "program": "dft", "energy_above_hull_meV_per_atom": 35, "magnetic_order": "none"}, "notes_on_the_results": {"notes": ["The bands are r²SCAN's, corrected by a fit to HSE06's own levels at 58 k-points. Near the edges the fit misses a point that is left out of it by about 2 meV, on average.", "The bands have a gap of 2.54 eV, against a gap of 1.81 eV in r²SCAN with spin–orbit coupling.", "Within 0.3 eV of their top, the valence bands have maxima at Γ (one valley) and at Γ (one valley, shared by 2 bands, 0.13 eV lower).", "The highest power factor is sought among the dopings of 10¹⁷ to 10²¹ per cm³ that give the coefficient the carriers' own sign, and leave the Fermi level within 0.5 eV of the gap. At 300, 600 and 900 K it is still rising at one of those limits.", "The remaining notes are on the crystal's structure and ground state.", "Another structure of this formula, one from the Materials Project in space group Pna2_1, lies 22 meV per atom below the crystal."], "on_the_method": {"known_error": "In our only tests with gaps over 1 eV in r²SCAN, on three oxides and TiCoSb, whose gaps reach 2.2 eV, it fell short of all 14 measured coefficients, typically by a third."}}, "run_times": {"this_property": ["r²SCAN+SOC single point with band energies, 3 runs (8 atoms, 5×5×5 k-mesh): from 8 s (bands at 48 k-points) to 16 s (bands at 128 k-points) on 16 vCPUs (AMD EPYC), summing to 32 s.", "r²SCAN+SOC single point with band energies, 2 runs (8 atoms, 5×5×5 k-mesh): 13 s (bands at 12 k-points) and 13 s (bands at 17 k-points) on 4 vCPUs (AMD EPYC).", "Gaussian-process model of a hybrid's correction to the bands, 3 runs: 2 s each on 4 vCPUs (AMD EPYC), summing to 6 s.", "HSE06+SOC single point with band energies, 2 runs (8 atoms, 75 k-points, light settings): 66 s (bands at 20 k-points) and 75 s (bands at 26 k-points) on 16 vCPUs (AMD EPYC).", "BoltzTraP2, band interpolation and Boltzmann transport (8 atoms, 14 bands, 209 irreducible k-points): 10 s on 4 vCPUs (AMD EPYC).", "BoltzTraP2, band interpolation and search for valleys (8 atoms, 14 bands, 209 irreducible k-points): 4 s on 4 vCPUs (AMD EPYC).", "Together these used 49 vCPU-minutes."]}}